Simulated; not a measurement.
{"formula": "CaZn2P2", "space_group": "P-3m1", "property": "an insulator's gap by self-consistent GW, with excitons in the screening", "method": {"name": "QSGW with the vertex, starting from the crystal as relaxed in r²SCAN", "program": "VASP 6.6.1; our DFT code", "as_run": ["QSGW with the vertex, by VASP on top of our DFT code's G₀W₀, on the structure that r²SCAN relaxed in our DFT code, without spin–orbit coupling or phonons. Starting from HSE06, the levels and orbitals are iterated in both G and the screening, first plainly and then with the attraction between electrons and holes in the screening."], "by_quantity": ["band gap, least direct gap: QSGW with the vertex"], "in_general": "Quasiparticle self-consistent GW, with a vertex that adds the attraction between electrons and holes to its screening, and so removes most of plain QSGW's excess. A like method missed measured gaps by 0.3 eV on average over 101 crystals (Großmann and colleagues, 2025). Spin–orbit coupling and phonons, which both narrow gaps, are left out. Our DFT code calculates the first step and VASP the further cycles. Our own scripts extrapolate the first step in plane waves and k-points, add the cycles' change, corrected for their coarse mesh, and interpolate onto denser bands.", "caveats": ["The vertex's step is from 32 k-points, with 21 filled bands and 14 empty ones. The numerical error is about ±0.15 eV, its largest part from the vertex's bands and cycles."]}, "notes": ["QSGW with the vertex, by VASP on top of our DFT code's G₀W₀, on the structure that r²SCAN relaxed in our DFT code, without spin–orbit coupling or phonons. Starting from HSE06, the levels and orbitals are iterated in both G and the screening, first plainly and then with the attraction between electrons and holes in the screening.", "The attraction between electrons and holes makes the electrons screen more strongly, and that is what narrows the gap."], "structure": {"cell": {"a": 4.013, "c": 6.812}, "sites": [["Ca", "1a", 0, 0, 0], ["Zn", "2d", "1/3", "2/3", 0.3668], ["P", "2d", "1/3", "2/3", 0.7367]], "relaxed_in": "r²SCAN", "starting_structure": "a measured one from the Crystallography Open Database"}, "values": {"band_gap_by_QSGW_with_the_vertex_in_eV": 1.83, "least_direct_gap_by_QSGW_with_the_vertex_in_eV": 2.21}, "notes_on_the_results": {"notes": ["Band gap by QSGW with the vertex: 1.83 eV, indirect, from Γ to M. The least direct gap is 2.21 eV, at Γ.", "Between the two edge states HSE06 gives a gap of 1.52 eV, one step of GW from it gives 1.90, QSGW gives 1.98 and QSGW with the vertex gives 1.83."], "on_the_method": {"uncertainty_of_the_calculation": {"band gap": "0.15 eV"}}}, "run_times": {"this_calculation": ["Our DFT code, G₀W₀@HSE06 quasiparticle energies with their ground state (5 atoms, 72 k-points, 238 bands, 100 eV screening cutoff): 19 s on 4 vCPUs (AMD EPYC).", "Our DFT code, G₀W₀@HSE06 quasiparticle energies with their ground state (5 atoms, 144 k-points, 238 bands, 100 eV screening cutoff): 15 s on 16 vCPUs (AMD EPYC).", "Our DFT code, G₀W₀@r²SCAN quasiparticle energies with their ground state, 3 runs (5 atoms, 2×2×2 k-mesh): from 7 s (238 bands, 100 eV screening cutoff) to 17 s (935 bands, 260 eV screening cutoff) on 4 vCPUs (AMD EPYC), summing to 36 s.", "Our DFT code, G₀W₀@r²SCAN quasiparticle energies with their ground state (5 atoms, 2×2×2 k-mesh, 1,756 bands, 400 eV screening cutoff): 14 s on 16 vCPUs (AMD EPYC).", "Our DFT code, r²SCAN single point with band energies, 2 runs (5 atoms, 144 k-points): 2 s (bands at 26 k-points) and 4 s (bands at 4 k-points) on 4 vCPUs (AMD EPYC)."]}}